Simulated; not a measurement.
{"formula": "SrAgGaAl2", "space_group": "Imm2", "property": "optical response and colour of a metal", "method": {"name": "r²SCAN", "program": "dft", "known_error": "In our tests on 21 metals, its reflectance near 633 nm missed the measured one by 4 percentage points in the median, but by 19 to 28 in copper, TiN and AuAl₂, and in an earlier test by 38 in VN."}, "notes": ["The spectrum is that of independent particles, without local fields or spin–orbit coupling. The free electrons' damping isn't calculated, but taken as 0.1 eV. The transitions between bands are smeared by 0.1 eV, and their lifetimes, which would smooth peaks and dips, are left out.", "A reflectance is a flat surface's at normal incidence, and the colour is that of its mirror reflection in daylight. They and ε are means over polarisations. The film is free-standing and has that mean ε, and the sunlight is AM1.5G. The sphere is far smaller than the wavelength, and a value for a range is a mean over photon energy.", "r²SCAN puts the filled d bands of Ag too high, so any transitions from them begin too low, in a true metal by some tenths of an eV.", "The lowest plasmon is taken as the first energy at which ε₁ rises through zero with an ε₂ under 2, or under 5 if that zero is sharp. The strongest peak of energy loss can lie far higher. Over 8 eV ε₁ often grazes zero, so the plasmon can be many eV wide, and another zero could have counted. Its energy hasn't been tested against measurement."], "values": {"unscreened_plasma_energy_of_free_electrons_eV": 5.26, "least_unscreened_plasma_energy_over_polarisations_eV": 5.0, "polarisation_of_plasmon_and_onset": "along c", "lowest_plasmon_eV": 12.79, "interband_onset_eV": null, "reflectance_percent": {"450 nm": 56, "550 nm": 52, "633 nm": 48, "650 nm": 48}, "permittivity_at_633_nm": {"ε1": 4.3, "ε2": 18}, "interband_ε2": {"0.5 eV": 29, "0.75 eV": 26, "1 eV": 17, "1.25 eV": 13, "1.5 eV": 14, "2 eV": 18, "3 eV": 14, "5 eV": 4.8}, "colour_CIELAB": {"L*": 77, "a*": -1, "b*": -4, "C*": 4}, "sunlight_absorbed_by_an_opaque_piece_percent": 43, "daylight_through_a_10_nm_film_percent": 23, "width_of_hyperbolic_range_eV": 0.0, "absorption_of_a_small_sphere_in_water_um2_per_um3": {"400 to 700 nm": 14, "700 to 1350 nm": 8.1}, "mean_interband_ε2_from_800_to_2500_nm": 19}, "structure": {"cell": {"a": 4.352, "b": 4.421, "c": 11.193}, "sites": [["Sr", "2a", 0, 0, 0], ["Ag", "2b", 0, 0.5, 0.2514], ["Ga", "2a", 0, 0, 0.3888], ["Al", "2a", 0, 0, 0.619], ["Al", "2b", 0, 0.5, 0.7557]], "relaxed_in": "r²SCAN", "starting_structure": "a calculated one from the Alexandria database"}, "ground_state": {"method": "r²SCAN", "program": "dft", "energy_above_hull_meV_per_atom": 34, "magnetic_order": "none"}, "notes_on_the_results": {"notes": ["The free electrons' plasma energy is 5.26 eV (5.2 along a, 5.0 along b and 5.6 along c). The plasmon is given for light polarised along c, where the crystal conducts best. That polarisation's ε₁ first rises through zero at 1.55 eV, but with an ε₂ of 9.9 that is too damped to count as a plasmon. The lowest zero that is sharp, or has little loss, is the plasmon at 12.79 eV.", "Up to 8 eV, the mean ε₂ of the transitions between bands has local peaks of 28 at 0.6 eV and 21 at 2.5 eV. For light polarised along c, the ε₂ of the transitions between bands is already over 1 at 0.3 eV, the lowest energy that is looked at, so no onset is given. A clear window, in which it stays under 1 just above the plasmon, is looked for only where the plasmon lies under 5 eV.", "At 633 nm, by axis, ε is 5.8 + 14i along a, 3.6 + 22i along b and 3.7 + 19i along c. Depending on the polarisation, it reflects 42% along a, 53% along b and 50% along c, a contrast of 11 points.", "Between 0.5 and 5 eV, a small sphere of it in water absorbs with its most prominent peak at 1.48 eV, where its cross-section for each volume is 11 μm² per μm³ and ε is −2.4 + 9.6i for the polarisation that absorbs most. By 5 eV that cross-section has risen further, to 111. The sphere's plasmon needs ε₁ near −3.5 and a small ε₂.", "From 2.14 eV to 2.52 eV, ε₁ is negative for one polarisation and positive for another, and that is the widest of several such stretches. But to count as hyperbolic it has to be larger in size than ε₂ in both, and no such range is 0.05 eV wide. Within that stretch it comes nearest at 2.36 eV, where ε is 5.6 + 24i along a, 1.7 + 20i along b and −1.4 + 16i along c."]}, "run_times": {"this_property": ["r²SCAN single point with independent-particle optics (5 atoms, 576 k-points, 62 bands, k·p interpolation between the k-points): 78 s on 4 vCPUs (AMD EPYC)."]}}